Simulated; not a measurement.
{"series": "Crystals of Mn with 2 ligands bound by 1 O, 2 ligands bound by 2 O", "what_changes": "the ligands, or the crystal's form", "about": "These values are gathered from the members' own records, and the series may have further members that aren't given here. A pair of members is compared in the methods that have both. The methods disagree on it if two put it in opposite orders, each by more than any stated margin, and it's otherwise too close to tell if one is within that margin. Signs are counted likewise. A percentage is null where the mean size is within the margin. Agreement between methods doesn't show that they're right.", "quantities": [{"quantity": "the static energy of sublimation, in kJ/mol", "methods_and_checks": ["Plane-wave PAW DFT in VASP 6.6.1, at 520 eV, without spin–orbit coupling. rev-vdW-DF2 relaxed the crystal, with its cell and in its starting symmetry unless a mode at Γ proved clearly unstable, and the free molecule. r²SCAN-D4, r²SCAN+rVV10 and, in all but the dearest crystals, PBE0-D4 are single points on those structures. The compound is taken to stay this crystal and to evaporate whole: melting, other crystal forms, the loss of a ligand and decomposition weren't calculated, so a value doesn't show that it can be sublimed. In a check against measurements, rev-vdW-DF2 met our marks for enthalpies and temperatures, but missed our mark for changes between like compounds. They're mostly halides, carbonyls, cyclopentadienyls and β-diketonates, with no amide or alkoxide. Some vibrations, single points and gases' shapes were redone after its first scores. On 69 measured crystals the enthalpy's mean error was 13% in rev-vdW-DF2, 13% in r²SCAN-D4, 19% in r²SCAN+rVV10 and 11% in PBE0-D4, with biases of +8%, +3%, +17% and +3%. Part of that is the measurements', as two of one compound differ by 13% on average, in the 39 that have several. In rev-vdW-DF2 the change between 92 like pairs was off by 14 kJ/mol (81% of its mean size), with the right sign in 40 of the 53 changes of 10 kJ/mol or more. On 29, the kelvins at which a measured pressure is reached were off by 8%, 12%, 8% and 12%, in that order of methods, and the pressures by a mean 1.0, 1.6, 1.0 and 1.7 powers of ten. For the 16 metal-organics, hypothetical packings included, log10 of the calculated pressure over the measured one averaged +1.2, +1.9, +0.1 and +2.4, and 9 M(acac)3's entropies of sublimation were 12 to 20% too high, which r²SCAN+rVV10's high enthalpies offset. Hypothetical packings were off by 24% in 25 enthalpies and 15% in 6 temperatures, in rev-vdW-DF2. The worst temperature, ZrBr4's, was off by -44%."], "members": [{"member": "Mn(hfac)2(H2O)2 (hfac is FC(F)(F)C(=O)C=C([O-])C(F)(F)F; H2O is O) in C2/c, COD 4318000", "rev-vdW-DF2": 173.0, "r²SCAN-D4": 184.2, "r²SCAN+rVV10": 207.4, "PBE0-D4": 171.5}, {"member": "Mn(hfac)2(C3H6O)2 (hfac is FC(F)(F)C(=O)C=C([O-])C(F)(F)F; C3H6O is CC(C)=O) in C2/c, COD 4306495", "note": "Free Mn(hfac)2(C3H6O)2 has 3 modes under 15 cm⁻¹ in size. Unless it's only a group's turning, such a mode swings too far in the harmonic model, and each may overstate the pressure two to four times.", "rev-vdW-DF2": 154.1, "r²SCAN-D4": 151.2, "r²SCAN+rVV10": 179.0, "PBE0-D4": 136.1}], "agreement": {"margin": 2.0, "all methods": {"on_each_member's_sign": {"agree": 2, "disagree": 0}, "on_each_pair's_order": {"agree": 1, "disagree": 0}}, "r²SCAN-D4 against rev-vdW-DF2": {"on_each_member's_sign": {"agree": 2, "disagree": 0}, "on_each_pair's_order": {"agree": 1, "disagree": 0}, "mean_difference": 4.15, "mean_absolute_difference_as_percent_of_the_mean_size": 4.3, "mean_absolute_difference_in_changes_between_members_as_percent_of_their_mean_size": 74.6}, "r²SCAN+rVV10 against rev-vdW-DF2": {"on_each_member's_sign": {"agree": 2, "disagree": 0}, "on_each_pair's_order": {"agree": 1, "disagree": 0}, "mean_difference": 29.7, "mean_absolute_difference_as_percent_of_the_mean_size": 18.1, "mean_absolute_difference_in_changes_between_members_as_percent_of_their_mean_size": 50.3}, "PBE0-D4 against rev-vdW-DF2": {"on_each_member's_sign": {"agree": 2, "disagree": 0}, "on_each_pair's_order": {"agree": 1, "disagree": 0}, "mean_difference": -9.75, "mean_absolute_difference_as_percent_of_the_mean_size": 6.0, "mean_absolute_difference_in_changes_between_members_as_percent_of_their_mean_size": 87.3}}}]}